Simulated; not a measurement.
{"formula": "SrAcCuO4", "space_group": "Cmcm", "property": "magnetic ordering temperature, exchange couplings and magnons", "method": {"name": "r²SCAN linear response, with a classical Monte Carlo", "program": "The DFT code and UppASD 6.0.2", "known_error": "On insulators it came within a fifth of the measured ordering temperature for 10 of 16 in our first test, but within a quarter for only 3 of 11 in a second, where it gave 0.5 to 5 times the measured one."}, "notes": ["These values belong to the calculated collinear order, which may well not be the real one, and another order would have others.", "The spins are turned slightly, with all the electrons free to relax, and the energy is mapped on E = −Σ J e·e over pairs of unit vectors, so a positive J favours parallel spins.", "The response is on a k-mesh of 162 points, with 152 empty bands and a smearing of 0.05 eV.", "The Curie–Weiss temperature is much rougher than an ordering temperature, and can have the wrong sign where couplings compete.", "A coupling's neighbours are the number of such pairs that an atom of its first site has, on average.", "With the same couplings, quantum spins S would have mean-field and Curie–Weiss temperatures (S + 1)/S times as large as these classical ones.", "On Cu, r²SCAN's magnons are probably too high, as Sr₂CuO₂Cl₂'s are by over half.", "An element's sites are numbered as they come in the structure.", "The values leave out spin–orbit coupling.", "The remaining notes are on the crystal's structure and ground state.", "r²SCAN can choose the wrong magnetic order, or give one to a crystal that really has none."], "caution": "Some of these results are doubtful; see the notes after them.", "structure": {"cell": {"a": 5.475, "b": 12.783, "c": 5.487}, "sites": [["Sr", "4c", 0, 0.1096, 0.25], ["Cu", "4c", 0, 0.7512, 0.25], ["Ac", "4c", 0, 0.3871, 0.25], ["O", "4c", 0, 0.584, 0.25], ["O", "4c", 0, 0.9123, 0.25], ["O", "8d", 0.25, 0.25, 0]], "relaxed_in": "r²SCAN", "starting_structure": "a calculated one from the Alexandria database"}, "values": {"neel_temperature_K": 441, "mean_field_temperature_K": 837, "curie_weiss_temperature_K": -651, "model_keeps_the_order": true, "magnon_bandwidth_meV": null, "mean_spins_with_what_they_induce_μB": {"Cu": 1.18}, "chief_couplings": [{"pair": "Cu–Cu", "distance_Å": 3.88, "neighbours": 4, "spins": "opposed", "J_meV": -48.3}, {"pair": "Cu–Cu", "distance_Å": 5.48, "neighbours": 4, "spins": "parallel", "J_meV": -2.6}, {"pair": "Cu–Cu", "distance_Å": 6.95, "neighbours": 4, "spins": "parallel", "J_meV": -0.25}, {"pair": "Cu–Cu", "distance_Å": 7.75, "neighbours": 4, "spins": "parallel", "J_meV": 9.2}]}, "ground_state": {"method": "r²SCAN", "program": "dft", "energy_above_hull_meV_per_atom": 0, "magnetic_order": "antiferromagnetic"}, "notes_on_the_results": {"notes": ["In this calculation it is an insulator. The moments on O1 (0.13 μB) and O2 (0.17 μB) count as induced, and not as spins.", "All of one atom's couplings add up to: Cu +216 meV. In such a sum each counts as positive where it favours this order. The model fades them out between 7 and 14 Å, and each sum is of the faded ones, though the chief couplings are given whole. In the model, parallel spins lie 192 meV per spin above this order, with the structure held.", "Cooled in UppASD, the model ends in another collinear order, 0.28 meV per spin below this order. That gain is only 0.3% of the cooled state's energy. In that state the Cu–Cu pairs at 6.93 Å that are opposed in this order have a mean cosine of +1.00, and the Cu–Cu pairs at 6.95 Å that are parallel in this order have a mean cosine of −1.00. It differs only in how its layers are stacked, so it counts as the same.", "In one direction its order has next to no stiffness, since its layers or chains are hardly coupled or since couplings cancel, and a lone layer or chain of such spins never quite orders. So the Monte Carlo's figure is only an estimate: the temperature at which the order spreads across the finite sample that was simulated, or across one of its layers. Whether and where the real crystal orders would depend on its anisotropy and on quantum fluctuations, which are left out.", "Since this order isn't stable in the model, it has no magnons.", "The remaining notes are on the crystal's structure and ground state.", "Without a U, the gap in r²SCAN of a compound with moments on an open d shell can be several times too narrow."]}, "run_times": {"this_property": ["r²SCAN single point (14 atoms, 96 k-points, spin-polarised, light settings): 84 s on 4 vCPUs (Intel Xeon).", "r²SCAN single point with exchange couplings (14 atoms, 162 k-points, spin-polarised): 7.9 min on 16 vCPUs (Intel Xeon).", "UppASD, classical Heisenberg Monte Carlo temperature scan with the model's ground state (2 spins and 126 couplings per cell, supercells of some thousands of spins): 54 s on 16 vCPUs (Intel Xeon).", "Together these used 2.4 vCPU-hours."]}}